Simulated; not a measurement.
{"title": "Dissociative adsorption, on bare Co(0001): SiCl₄ dissociates at its bond to Cl", "sort": "dissociative adsorption", "process": "Steps of this sort occur in chemical vapour and atomic layer deposition. These molecules and this surface are one of many combinations that were calculated for comparison, and need not be a working process.", "equation": "SiCl₄ → SiCl₃* + Cl*", "notation": "A star marks what is bound to the surface.", "surface": "bare Co(0001)", "molecules": ["SiCl₄, silicon tetrachloride"], "series": [{"series": "on several surfaces: SiCl₄ dissociates at its bond to Cl", "what_changes": "the surface", "here": "bare Co(0001)"}, {"series": "on bare Co(0001): MCl₄ dissociates at its bond to Cl", "what_changes": "the central atom M", "here": "Si"}, {"series": "on bare Co(0001): SiL₄ dissociates at its bond to L", "what_changes": "the ligand L", "here": "Cl"}, {"series": "on bare Co(0001): a precursor of Si dissociates at its bond to Cl", "what_changes": "the rest of the precursor", "here": "SiCl₄"}], "method": {"slab": "The slab was cut from the bulk crystal, with 4 atomic layers. The lowest 2 are held at the bulk's places. The cell has r²SCAN+rVV10's own lattice constants. For this record DFT relaxed all but the 32 held atoms of the slab's 64 (Co₆₄), in a periodic cell of 9.85 by 9.85 Å at 120° (0.84 nm²) that is 25 Å high.", "dft": "Plane-wave PAW DFT in our DFT code, with a cutoff of 510 eV (around which the plane waves fade out), a 3×3 mesh of k-points shifted from Γ by 0.5 and 0.5 of a step, Gaussian smearing of 0.2 eV and a dipole correction. Each gas is one molecule in a box, at the same cutoff. Structures were converged on r²SCAN+rVV10's own forces, to 0.03 eV/Å unless a doubt says otherwise, by our optimiser, in which a learned potential only chooses the next point. Each energy is then a single point with a search for lower electronic states, magnetic ones included. That search keeps the metal's magnetic order.", "search": "Paths were searched with the potential PET-OMat (PET-OMat-S 1.0, learned from PBE with spin), with D3(BJ) added. From 6 choices of reacting atoms it relaxed 222 poses with the bonds half made, tried to climb from 29 of them to saddles, and drove the bonds from 20 other starts, and found 27 paths, repeats included. The choices were of these sorts: over one Co atom; with the molecule's Si brought to a Co atom bonded to nine Co, and its Cl to a Co atom bonded to nine Co; with only the ligand brought to a Co atom bonded to nine Co. A second learned potential made 145 further searches for saddles and relaxed 200 poses of the adsorbed gas. The path that is given began as the second potential's proposal. 10 of the lowest paths were then tried in DFT. The record gives one that runs downhill from the gas if there is one, and otherwise the lowest, preferring those without side reactions. Each saddle has a negative curvature in DFT, and was followed down on both sides. A lower path, or another reaction altogether, may exist. Any barrier between the gas and the path's start wasn't searched for in DFT.", "zero_point_terms": "They are harmonic, from the vibrations of 7 atoms at and around the reacting bonds, with all the others held. Each is for r²SCAN+rVV10's own states, and needn't suit a method whose value is between others."}, "known_errors": ["This sort of step missed our check against measurements. Against 10 barriers from the gas to the dissociation of H₂, CH₄ and NH₃ on elemental metals, derived from experiments, r²SCAN+rVV10 was off by 0.34 eV on average (55% of their mean size), and too low in 9. Of 24 differences over 0.3 eV between those cases, r²SCAN+rVV10 had the right sign in 24, and was off by 0.26 eV (35%) on average. Most of the references are for a rigid face, where ours relaxes. That of H₂ on Ru is on the way in from the gas, where ours is a later saddle. No precursor was checked.", "In 97 random steps of this kind, searched with one potential, a second search with twice the tries found a path more than 0.1 eV lower, or one with no barrier, in 16, where barriers averaged 0.9 eV. Three slower ones hadn't ended, and neither search can find a mechanism that wasn't among its routes.", "On our structures, mostly of non-metals, VASP's single points repeated 133 of r²SCAN+rVV10's barriers to 0.008 eV on average (1% of their mean size), and 159 reaction energies to 0.012 eV (1%). A finer k-mesh moved such values by under 0.01 eV on average (under 1%), and by 0.17 eV at most.", "Energies are electronic ones, extrapolated to no smearing, with no zero-point, thermal or entropy terms and no spin–orbit coupling. They hold for this slab and coverage, and the slab's size wasn't varied for this case."], "doubts": ["Some of these results are doubtful; see the notes after them."], "reacting_bonds": {"site_and_mechanism": "with the molecule's Si brought to a Co atom bonded to nine Co, and its Cl to a Co atom bonded to nine Co", "bonds_to_break": ["Si65–Cl67"], "pairs_that_the_search_drew_together": ["Si65–Co52", "Cl67–Co64"]}, "outcome": "One saddle was found on the path.", "values": [{"quantity": "barrier", "definition": "The energy of the saddle less that of the path's start.", "eV": {"r²SCAN+rVV10": 0.44, "rev-vdW-DF2": 0.47, "RPBE": 0.99}, "agreement": "The slab's 2 methods with dispersion span 0.03 eV, or 7% of r²SCAN+rVV10's value.", "zero_point_term_to_add_eV": {"r²SCAN+rVV10": -0.03}}, {"quantity": "saddle's energy from the gas", "definition": "The energy of the saddle less that of the reactants apart. It's negative where the saddle lies below the gas's level.", "eV": {"r²SCAN+rVV10": -0.1, "rev-vdW-DF2": 0.06, "RPBE": 1.42}, "zero_point_term_to_add_eV": {"r²SCAN+rVV10": -0.03}}, {"quantity": "reverse barrier, with further reactions", "definition": "The energy of the saddle less that of the path's end. It isn't that of the equation as written, since other bonds have changed too (in the path's end, Co52–Cl69, Co53–Cl69, Co56–Cl69, Co63–Si65 and Co64–Si65 formed, and Si65–Cl69 parted).", "eV": {"r²SCAN+rVV10": 2.16, "rev-vdW-DF2": 2.06, "RPBE": 1.74}, "agreement": "The slab's 2 methods with dispersion span 0.10 eV, or 5% of r²SCAN+rVV10's value.", "zero_point_term_to_add_eV": {"r²SCAN+rVV10": 0.0}}, {"quantity": "largest rise", "definition": "Each method's own largest rise from one state to a later one, between the reactants and the products, among the states that it calculated. In r²SCAN+rVV10 it's from the path's start to the saddle.", "eV": {"r²SCAN+rVV10": 0.44, "rev-vdW-DF2": 0.47, "RPBE": 1.42}, "agreement": "The slab's 2 methods with dispersion span 0.03 eV, or 7% of r²SCAN+rVV10's value.", "zero_point_term_to_add_eV": {"r²SCAN+rVV10": -0.03}}, {"quantity": "adsorption energy", "definition": "The energy of the path's start less that of the reactants apart. It's negative where the gas binds, before it reacts. Only places near the reacting sites were searched.", "eV": {"r²SCAN+rVV10": -0.54, "rev-vdW-DF2": -0.41, "RPBE": 0.43}, "zero_point_term_to_add_eV": {"r²SCAN+rVV10": 0.0}}, {"quantity": "reaction energy, with further reactions", "definition": "The energy of the path's end less that of the reactants apart. It's negative where the step releases energy. The product is the minimum in which this path ends, and may not be the lowest. It isn't that of the equation as written, since other bonds have changed too (in the path's end, Co52–Cl69, Co53–Cl69, Co56–Cl69, Co63–Si65 and Co64–Si65 formed, and Si65–Cl69 parted).", "eV": {"r²SCAN+rVV10": -2.25, "rev-vdW-DF2": -2.0, "RPBE": -0.32}, "zero_point_term_to_add_eV": {"r²SCAN+rVV10": -0.02}}, {"quantity": "reaction energy to the lowest product found", "definition": "The same equation's energy, to the lowest product of a separate search over sites and conformers, which a learned potential proposed and DFT relaxed. No path to that product was calculated. This case's series take this value. Its route or site, before it relaxed: with only the ligand brought to a Co atom bonded to nine Co. In it Si65 is bonded to Cl69, Cl66, Cl68 and Co49; Cl67 is bonded to Co63, Co51 and Co52.", "eV": {"r²SCAN+rVV10": -2.43, "rev-vdW-DF2": -2.13, "RPBE": -0.57}}], "rate_constants": {"about": "log₁₀ of rates in s⁻¹ over one saddle at one site, by harmonic transition-state theory. Each takes its method's energies, and r²SCAN+rVV10's quantum vibrations of the atoms that the zero-point terms cover, with those under 50 cm⁻¹ raised to that. The spread is that of the methods with dispersion. It isn't the whole error, since tunnelling, other paths, anharmonic motion and the other atoms' entropy are left out. None is given where a barrier is too low for the theory, or from a molecule that the method binds by under 3kT. They haven't been checked against measurements, and aren't rates of growth or etching.", "tables": [{"of": "From the gas over the saddle. It's for a free site and an ideal gas at 1 Torr, and holds while adsorbed molecules mostly desorb again. None is given where they would mostly fill the site.", "rates": [{"celsius": 100, "log10_per_second": {"r²SCAN+rVV10": 2.6, "rev-vdW-DF2": 0.6, "RPBE": -17.8}, "spread_in_decades": 2.0}, {"celsius": 200, "log10_per_second": {"r²SCAN+rVV10": 2.5, "rev-vdW-DF2": 0.9, "RPBE": -13.6}, "spread_in_decades": 1.6}, {"celsius": 300, "log10_per_second": {"r²SCAN+rVV10": 2.5, "rev-vdW-DF2": 1.1, "RPBE": -10.8}, "spread_in_decades": 1.4}, {"celsius": 400, "log10_per_second": {"r²SCAN+rVV10": 2.5, "rev-vdW-DF2": 1.3, "RPBE": -8.9}, "spread_in_decades": 1.2}]}, {"of": "From the path's start over the saddle. The molecule can desorb instead, so this doesn't rank gases by how readily they react.", "rates": [{"celsius": 100, "log10_per_second": {"r²SCAN+rVV10": 6.9, "rev-vdW-DF2": 6.5, "RPBE": null}, "spread_in_decades": 0.4}, {"celsius": 200, "log10_per_second": {"r²SCAN+rVV10": 8.1, "rev-vdW-DF2": 7.8, "RPBE": null}, "spread_in_decades": 0.3}, {"celsius": 300, "log10_per_second": {"r²SCAN+rVV10": 8.9, "rev-vdW-DF2": 8.6, "RPBE": null}, "spread_in_decades": 0.3}, {"celsius": 400, "log10_per_second": {"r²SCAN+rVV10": 9.4, "rev-vdW-DF2": 9.2, "RPBE": null}, "spread_in_decades": 0.2}]}]}, "states": {"about": "All of these are r²SCAN+rVV10's, unless a key names another method. An atom's number is its place in the cell, and a bonded neighbour is any atom within about 1.3 times the sum of the covalent radii, which at a saddle can be a mere contact. Energies count from the surface before the step, with any arriving gas far away. An imaginary wavenumber is from DFT's curvature along a direction that the optimiser's model gave, so its size is a lower limit. Atoms' moments are Hirshfeld's. Where a molecule has no bound empty level, its LUMO is a state of its box. A d band's centre is taken from 10 eV below the Fermi level to 5 eV above. The dipole is the whole cell's, and is positive where its positive end is on top.", "in_order": [{"state": "the surface before the step", "is": "a minimum", "bonded_neighbours_Å": {"Co52": "9 Co at 2.39 to 2.46", "Co64": "9 Co at 2.39 to 2.46"}, "bader_charges_e": {"Co52": -0.02, "Co64": -0.02}, "moments_muB": {"cell": 114.57, "Co52": 1.8, "Co64": 1.8}, "work_function_eV": 5.11, "d_band_centres_from_the_fermi_level_eV": {"Co52": -1.72, "Co64": -1.72}, "cell's_moment_by_method_muB": {"r²SCAN+rVV10": 114.6, "rev-vdW-DF2": 106.6, "RPBE": 107.5}, "dipole_e_Å": 0.02}, {"state": "the arriving gas", "is": "a molecule of SiCl₄", "lengths_Å": {"Si65–Cl67": 2.02}, "bonded_neighbours_Å": {"Si65": "Cl69 2.02, Cl68 2.02, Cl67 2.02, Cl66 2.02", "Cl67": "Si65 2.02"}, "bader_charges_e": {"Si65": 3.03, "Cl67": -0.76}, "homo_lumo_gap_eV": {"r²SCAN+rVV10": 7.08}}, {"state": "the path's start", "is": "a minimum", "energy_eV": -0.54, "lengths_Å": {"Si65–Cl67": 2.03, "Si65–Co52": 4.09, "Cl67–Co64": 3.19}, "bonded_neighbours_Å": {"Co52": "9 Co at 2.40 to 2.48", "Co64": "9 Co at 2.40 to 2.48", "Si65": "Cl66 2.02, Cl67 2.03, Cl69 2.03, Cl68 2.03", "Cl67": "Si65 2.03"}, "bader_charges_e": {"Co52": 0.01, "Co64": 0.01, "Si65": 3.02, "Cl67": -0.77, "sum over the atoms from the gas": -0.04}, "moments_muB": {"cell": 114.55, "Co52": 1.81, "Co64": 1.8, "Si65": -0.01, "Cl67": -0.01}, "work_function_eV": 4.52, "dipole_e_Å": 0.3}, {"state": "the saddle", "is": "a saddle", "energy_eV": -0.1, "lengths_Å": {"Si65–Cl67": 2.09, "Si65–Co52": 3.0, "Cl67–Co64": 2.49}, "imaginary_wavenumber_per_cm": 115, "bonded_neighbours_Å": {"Co52": "9 Co at 2.45 to 2.52, Cl69 2.49", "Co64": "9 Co at 2.45 to 2.52, Cl67 2.49", "Si65": "Cl66 2.08, Cl69 2.09, Cl68 2.09, Cl67 2.09", "Cl67": "Si65 2.09, Co64 2.49"}, "bader_charges_e": {"Co52": 0.05, "Co64": 0.04, "Si65": 2.66, "Cl67": -0.74, "sum over the atoms from the gas": -0.32}, "moments_muB": {"cell": 114.64, "Co52": 1.74, "Co64": 1.74, "Si65": -0.1, "Cl67": -0.03}, "work_function_eV": 4.78, "dipole_e_Å": 0.17, "other_bonds_since_the_reactants": "Co49–Cl68 and Co52–Cl69 formed"}, {"state": "the path's end", "is": "a minimum", "energy_eV": -2.25, "lengths_Å": {"Si65–Cl67": 2.87, "Si65–Co52": 2.24, "Cl67–Co64": 2.46}, "bonded_neighbours_Å": {"Co52": "Si65 2.24, 9 Co at 2.47 to 2.52, Cl69 2.47", "Co64": "Si65 2.27, 9 Co at 2.46 to 2.50, Cl67 2.46", "Si65": "Cl68 2.06, Cl66 2.08, Co52 2.24, Co64 2.27, Co63 2.74", "Cl67": "Co60 2.28, Co59 2.36, Co64 2.46"}, "bader_charges_e": {"Co52": -0.05, "Co64": -0.03, "Si65": 1.66, "Cl67": -0.54, "sum over the atoms from the gas": -0.93}, "moments_muB": {"cell": 115.03, "Co52": 1.5, "Co64": 1.53, "Si65": -0.09, "Cl67": 0.09}, "work_function_eV": 5.06, "dipole_e_Å": 0.05, "other_bonds_since_the_reactants": "Co52–Cl69, Co53–Cl69, Co56–Cl69, Co59–Cl67, Co60–Cl67, Co63–Si65 and Co64–Si65 formed, and Si65–Cl69 parted"}]}, "structures": {"about": "Positions in Å of the reacting groups and the atoms that hold them, with the vacuum along +z. The slab is periodic in its plane, so two bonded atoms may be printed a cell apart. The minima and saddles are r²SCAN+rVV10's.", "the path's start": "Co49 -3.70 9.26 12.01; Co52 -2.46 7.11 12.01; Co53 -1.23 9.25 11.98; Co56 0.00 7.11 11.98; Co59 -6.17 4.97 11.98; Co60 -7.40 7.11 11.98; Co63 -3.70 4.97 11.98; Co64 -4.94 7.11 12.01; Si65 -3.70 7.82 15.84; Cl66 -3.70 7.83 17.86; Cl67 -5.35 6.87 15.16; Cl68 -3.70 9.73 15.15; Cl69 -2.04 6.87 15.16", "the saddle": "Co49 -3.70 9.28 12.11; Co52 -2.44 7.10 12.11; Co53 -1.21 9.26 11.96; Co56 0.01 7.11 11.96; Co59 -6.17 4.97 11.96; Co60 -7.41 7.11 11.96; Co63 -3.70 4.95 11.96; Co64 -4.96 7.10 12.11; Si65 -3.71 7.82 14.73; Cl66 -3.71 7.82 16.82; Cl67 -5.51 6.78 14.52; Cl68 -3.71 9.91 14.52; Cl69 -1.90 6.79 14.52", "the path's end": "Co49 -3.72 9.24 12.00; Co52 -2.47 7.11 12.14; Co53 -1.22 9.30 12.04; Co56 0.04 7.09 11.99; Co59 -6.19 4.94 12.04; Co60 -7.41 7.13 11.98; Co63 -3.67 4.96 12.02; Co64 -4.96 7.09 12.16; Si65 -3.68 6.85 14.01; Cl66 -3.45 5.08 15.07; Cl67 -6.50 6.33 13.92; Cl68 -3.93 8.26 15.48; Cl69 -0.92 7.90 13.89"}, "notes_on_the_results": {"doubts": ["By the path's end, Co52–Cl69, Co53–Cl69, Co56–Cl69, Co63–Si65 and Co64–Si65 formed, and Si65–Cl69 parted too. The equation doesn't show that, and the energies include it."]}, "run_times": ["search for the step's paths with the learned potential PET-OMat and D3(BJ) (69 atoms): 1,240 s on 16 vCPUs (Intel Xeon).", "first guesses at the step's saddles with the learned potential PET-OMat and D3(BJ) (69 atoms): 160 s on 16 vCPUs (AMD EPYC).", "searches for saddles and their ends with a learned potential, and not DFT, 3 runs (69 atoms): 14 to 176 s each on one shared H100.", "turning groups about their bonds, with no energies: 2 s on 4 vCPUs (AMD EPYC).", "relaxations with a learned potential, and not DFT, 2 runs (69 atoms): 13 to 26 s each on one shared H100.", "checks of the proposed structures with the learned potential PET-OMat and D3(BJ), 2 runs (69 atoms): 10 to 57 s each on 8 vCPUs (AMD EPYC, Intel Xeon).", "r²SCAN+rVV10 relaxation in our DFT code, with the learned potential PET-OMat choosing the steps, 8 runs (64 to 69 atoms): 420 to 864 s each on 16 vCPUs (AMD EPYC, Intel Xeon).", "r²SCAN+rVV10 single point in our DFT code, with a search for lower electronic states, 11 runs (64 to 69 atoms): 315 to 1,341 s each on 16 vCPUs (AMD EPYC, AMD EPYC 9755, Intel Xeon, Intel Xeon 6975P-C).", "r²SCAN+rVV10 relaxation of a molecule in our DFT code, with the learned potential PET-MAD choosing the steps (5 atoms): 17 s on 8 vCPUs (AMD EPYC).", "r²SCAN+rVV10 single point of a molecule in our DFT code, with a search for lower electronic states (5 atoms): 17 s on 8 vCPUs (AMD EPYC).", "r²SCAN+rVV10 search for saddles and their ends in our DFT code, with the learned potential PET-OMat choosing the steps (69 atoms): 12,318 s on 16 vCPUs (Intel Xeon).", "search for the lowest product with the learned potential PET-OMat and D3(BJ) (69 atoms): 131 s on 16 vCPUs (AMD EPYC).", "rev-vdW-DF2 single point in our DFT code, with a search for lower electronic states, 2 runs (64 to 69 atoms): 132 to 199 s each on 16 vCPUs (AMD EPYC).", "RPBE single point in our DFT code, with a search for lower electronic states, 2 runs (64 to 69 atoms): 207 to 307 s each on 16 vCPUs (AMD EPYC, Intel Xeon).", "rev-vdW-DF2 single point of a molecule in our DFT code, with a search for lower electronic states (5 atoms): 14 s on 8 vCPUs (AMD EPYC).", "RPBE single point of a molecule in our DFT code, with a search for lower electronic states (5 atoms): 7 s on 8 vCPUs (AMD EPYC).", "rev-vdW-DF2 single points on 3 structures in our DFT code, with a search for lower electronic states (69 atoms): 919 s on 16 vCPUs (Intel Xeon).", "RPBE single points on 3 structures in our DFT code, with a search for lower electronic states (69 atoms): 682 s on 16 vCPUs (Intel Xeon 6975P-C).", "r²SCAN+rVV10 force constants by finite differences in our DFT code, 4 runs (64 to 69 atoms): 842 to 3,148 s each on 16 vCPUs (AMD EPYC, AMD EPYC 9755, Intel Xeon).", "r²SCAN+rVV10 force constants by finite differences in our DFT code (5 atoms): 68 s on 8 vCPUs (AMD EPYC)."]}